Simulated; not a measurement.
{"formula": "NaMn2AsO6", "space_group": "R3", "property": "magnetic ground state among collinear orders", "method": {"name": "r²SCAN+U (U = 1.7 eV on Mn)", "program": "dft", "known_error": "On oxides and halides with a U in our tests, it told rightly whether a magnet has a net moment or is an antiferromagnet in 158 of 184, missed measured ordered moments by 0.3 μB on average, and gave an order to 10 of 11 that really have none. Its competing phases and elements may have used any of our builds. Put on one zero, their energies agreed within 0.13 meV per atom in nine of ten, but about one magnetic run in fifty ended in another state."}, "notes": ["The moments are spins alone, and a site's is that within a sphere whose radius is about 0.4 of its atom's shortest bond.", "A label such as Mn1 counts that element's sites, in the structure's order.", "In our tests on oxides, the gap in r²SCAN with a U missed measured ones by 0.5 eV on average, and was about as often too wide as too narrow."], "caution": "Some of these results are doubtful; see the notes after them.", "structure": {"cell": {"a": 4.999, "c": 14.662}, "sites": [["Na", "3a", 0, 0, 0], ["Mn", "3a", 0, 0, 0.2017], ["Mn", "3a", 0, 0, 0.7214], ["As", "3a", 0, 0, 0.5235], ["O", "9b", 0.0366, 0.3388, 0.1248], ["O", "9b", 0.0714, 0.7182, 0.2681]], "relaxed_in": "r²SCAN+U (U = 1.7 eV on Mn)", "starting_structure": "a calculated one from the Alexandria database"}, "values": {"magnetic_order": "ferromagnetic", "kind_of_order_is_decided_in_this_method": true, "net_moment_μB_per_formula_unit": 8.0, "magnetisation_T": 0.88, "site_moments_μB": {"Mn1": 2.78, "Mn2": 4.15}, "list_of_orders": [{"order": "parallel spins", "energy_meV_per_magnetic_atom": 0}, {"order": "spins opposed in all of the Mn1–Mn2 pairs at 3.60 Å and none at 3.97 Å", "energy_meV_per_magnetic_atom": 2.0}, {"order": "spins opposed in 2/3 of the Mn1–Mn2 pairs at 3.60 Å and 1/3 at 3.97 Å", "energy_meV_per_magnetic_atom": 10.4}, {"order": "spins opposed in 1/3 of the Mn1–Mn2 pairs at 3.60 Å and 1/3 at 3.97 Å", "energy_meV_per_magnetic_atom": 14.7}, {"order": "spins opposed in none of the Mn1–Mn2 pairs at 3.60 Å and all at 3.97 Å", "energy_meV_per_magnetic_atom": 31}]}, "ground_state": {"method": "r²SCAN+U", "program": "dft", "energy_above_hull_meV_per_atom": 45}, "notes_on_the_results": {"notes": ["By their coarse meshes of k-points, the list's energies can be several meV off.", "The pairs that O bridges at over 140° are Mn–O–Mn at 3.97 Å (145°).", "This is the lowest state found from eight collinear starts. The list's distances and energies, per Mn, are from rougher runs with fewer k-points, on the structure relaxed from parallel spins. With the two compared states relaxed and with the full k-points, the best other state lies 0.6 meV per Mn higher. The best other state turns over less often than the simplest orders do, as with two layers up and two down, or unevenly, as with one spin in four. Against parallel spins, the lowest of the simplest lies at +14.6 meV per Mn with the full k-points. The gap depends on the magnetic order: on the k-points of the final runs in r²SCAN+U, an order with opposed spins at +0.6 meV per Mn has a gap about 0.4 eV wider than the given order's. The list leaves out further states, from +21 up."]}}